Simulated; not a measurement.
{"formula": "K", "space_group": "Im-3m", "property": "sound speeds, the Debye temperature, and rough estimates of the thermal conductivity", "method": {"name": "Christoffel's equation for sound, starting from the crystal as relaxed in BLYP", "program": "dft", "in_general": "The elastic constants, from strained cells in the ground state's own method, give the speeds and the Debye temperature. Cahill's model gives the conductivity of a glass, and Slack's formula a rough one for the crystal, with no scattering calculated and the anharmonicity guessed from Poisson's ratio. In our test on 51 measured crystals, with r²SCAN's elastic constants, Slack's was typically off by a factor of 2.6, either way. The ground state's own program gives the stresses. Our own scripts fit the elastic constants to them, and apply the published formulas."}, "caution": "Some of these results are doubtful; see the notes after them.", "values": {"longitudinal_sound_speed_of_a_polycrystal_in_km/s": null, "shear_sound_speed_of_a_polycrystal_in_km/s": null, "Debye_mean_of_the_sound_speeds_in_km/s": null, "highest_sound_speed_in_any_direction_in_km/s": null, "lowest_sound_speed_in_any_direction_in_km/s": null, "acoustic_impedance_of_a_polycrystal_in_MRayl": null, "Debye_temperature_from_the_elastic_constants_in_K": null, "least_lattice_thermal_conductivity_at_300_K_by_Cahill's_model_in_W/(m_K)": null, "lattice_thermal_conductivity_at_300_K_by_Slack's_formula_in_W/(m_K)": null}, "structure": {"cell": {"a": 5.328}, "sites": [["K", "2a", 0, 0, 0]], "relaxed_in": "BLYP", "starting_structure": "a measured one from the Crystallography Open Database"}, "notes_on_the_results": {"notes": ["Sound, from the elastic constants by the DFT code's BLYP: there are no speeds to give.", "Elastic constants in GPa (atoms relaxed under strains of about 2%): C₁₁ = 3.4, C₁₂ = 3.1, C₄₄ = 2.3.", "Hill's mean would give a bulk modulus of 3.2 GPa and a shear modulus of 0.9 GPa. Those may be far off, and don't count as results, since a strain in the proportions ε₁ = ε₂ = −0.5, ε₃ = 1 costs too little to tell whether the crystal is mechanically stable."]}, "run_times": {"this_calculation": ["BLYP relaxation in a fixed cell for the elastic constants, 2 runs (1 atom, 18×18×18 k-mesh, 1 step): 6 s each on 4 vCPUs (AMD EPYC)."]}}